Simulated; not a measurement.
{"formula": "Hf8FeZn2", "space_group": "C2/m", "property": "electric field gradients and quadrupole couplings", "method": {"name": "r²SCAN", "program": "dft", "known_error": "In our tests on 74 crystals, none a known magnet or with a U, 83 quadrupole couplings lay typically 10% from the measured ones, but small ones can be far off, and in four salts with nearly degenerate d orbitals Fe's Mössbauer splittings were mostly 1.6 to 3 times too large."}, "notes": ["The gradients are for atoms at rest. Vzz is the tensor's principal value of largest size. A coupling is the size of eQVzz/h, for the isotope's tabulated quadrupole moment Q (Stone, IAEA, INDC(NDS)-0833, 2021). A site's number counts its element's sites in the structure's order.", "Spin–orbit coupling is left out, which can move the gradients at and beside Hf. In our tests it moved some heavy elements' by next to nothing, and Bi's in Bi₂Se₃ by over half.", "The gradients are those of the magnetic state, whose order, uneven filling of the orbitals or slight distortion can give a site a gradient or an asymmetry that the structure's symmetry forbids. Where it makes a site's atoms differ, the largest is given. An NQR line leaves out the hyperfine field of that order, which would split it.", "The remaining notes are on the crystal's structure and ground state.", "r²SCAN puts the magnetic metals Cr, Fe and Co too low in energy beside many of their compounds, so one that has been made can seem unstable, most of all where that element is among its competing phases.", "r²SCAN can give a metal moments that are too large, or that the real one lacks, and can choose the wrong order."], "caution": "Some of these results are doubtful; see the notes after them.", "structure": {"cell": {"a": 15.729, "b": 4.638, "c": 5.913, "beta": 93.67}, "sites": [["Hf", "4i", 0.0894, 0, 0.4295], ["Hf", "4i", 0.166, 0, 0.9121], ["Hf", "4i", 0.2925, 0, 0.4024], ["Hf", "4i", 0.4698, 0, 0.2471], ["Fe", "2a", 0, 0, 0], ["Zn", "4i", 0.3474, 0, 0.8496]], "relaxed_in": "r²SCAN", "starting_structure": "a calculated one from the Alexandria database"}, "values": {"sites": {"Hf1": {"Vzz_1e21_V_per_m2": -9.0, "asymmetry": 0.06, "isotope": "177Hf", "quadrupole_coupling_size_MHz": 733, "highest_NQR_line_MHz": 157}, "Hf2": {"Vzz_1e21_V_per_m2": -5.2, "asymmetry": 0.26, "isotope": "177Hf", "quadrupole_coupling_size_MHz": 424, "highest_NQR_line_MHz": 90.1}, "Hf3": {"Vzz_1e21_V_per_m2": -11.7, "asymmetry": 0.77, "isotope": "177Hf", "quadrupole_coupling_size_MHz": 951, "highest_NQR_line_MHz": 191}, "Hf4": {"Vzz_1e21_V_per_m2": 10.8, "asymmetry": 0.69, "isotope": "177Hf", "quadrupole_coupling_size_MHz": 881, "highest_NQR_line_MHz": 179}, "Fe": {"Vzz_1e21_V_per_m2": 1.92, "asymmetry": 0.94}, "Zn": {"Vzz_1e21_V_per_m2": 2.13, "asymmetry": 0.87, "Vzz_axis": "along b", "isotope": "67Zn", "quadrupole_coupling_size_MHz": 6.27, "highest_NQR_line_MHz": 1.7}}}, "ground_state": {"method": "r²SCAN", "program": "dft", "energy_above_hull_meV_per_atom": 79, "magnetic_order": "ferromagnetic", "kind_of_order_is_decided_in_this_method": false}, "notes_on_the_results": {"notes": ["At Hf1, Hf2, Hf3, Hf4 and Fe, a coarser mesh of k-points may change the gradient by up to a quarter, or by 0.04 × 10²¹ V/m² where it is small.", "Where the asymmetry is near 1, Vzz's sign and axis say little.", "The remaining notes are on the crystal's structure and ground state.", "The magnetic order is undecided, since the lowest states are too close to rank with confidence."]}, "run_times": {"this_property": ["r²SCAN single point with electric field gradients, 2 runs (11 atoms, spin-polarised): 3.5 min (480 k-points) and 6.7 min (864 k-points) on 16 vCPUs (Intel Xeon)."]}}